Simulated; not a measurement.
{"formula": "MgCuZn", "space_group": "P-4m2", "property": "electric field gradients and quadrupole couplings", "method": {"name": "r²SCAN", "program": "dft", "known_error": "In our tests on 74 crystals, 83 quadrupole couplings of various elements lay typically 10% from the measured ones, and within 25% four times in five, though small ones can be far off."}, "notes": ["The gradients are for atoms at rest. Vzz is the tensor's principal value of largest size. A coupling is the size of eQVzz/h, for the isotope's tabulated quadrupole moment Q (Stone, IAEA, INDC(NDS)-0833, 2021). A site's number counts its element's sites in the structure's order."], "caution": "Some of these results are doubtful; see the notes after them.", "structure": {"cell": {"a": 5.029, "c": 7.069}, "sites": [["Mg", "1a", 0, 0, 0], ["Mg", "1c", 0.5, 0.5, 0.5], ["Mg", "2g", 0, 0.5, 0.2675], ["Cu", "4j", 0.247, 0, 0.3764], ["Zn", "4k", 0.2489, 0.5, 0.8689]], "relaxed_in": "r²SCAN", "starting_structure": "a calculated one from the Open Quantum Materials Database"}, "values": {"sites": {"Mg1": {"Vzz_1e21_V_per_m2": -0.35, "asymmetry": 0.0, "isotope": "25Mg", "quadrupole_coupling_size_MHz": 1.66, "highest_NQR_line_MHz": 0.499}, "Mg2": {"Vzz_1e21_V_per_m2": 0.05, "asymmetry": 0.0, "isotope": "25Mg", "quadrupole_coupling_size_MHz": 0.226, "highest_NQR_line_MHz": 0.068}, "Mg3": {"Vzz_1e21_V_per_m2": -0.34, "asymmetry": 0.45, "isotope": "25Mg", "quadrupole_coupling_size_MHz": 1.64, "highest_NQR_line_MHz": 0.474}, "Cu": {"Vzz_1e21_V_per_m2": -3.88, "asymmetry": 0.11, "Vzz_axis": "at 40° to its shortest bond (to Cu)", "isotope": "63Cu", "quadrupole_coupling_size_MHz": 20.6, "highest_NQR_line_MHz": 10.3}, "Zn": {"Vzz_1e21_V_per_m2": -3.51, "asymmetry": 0.22, "isotope": "67Zn", "quadrupole_coupling_size_MHz": 10.4, "highest_NQR_line_MHz": 3.08}}}, "ground_state": {"method": "r²SCAN", "program": "dft", "energy_above_hull_meV_per_atom": 25, "magnetic_order": "none"}, "notes_on_the_results": {"notes": ["Among the atoms of Cu, Vzz lies along 4 different directions.", "By Löwdin's projections, Cu's d orbitals hold 9.82 electrons, and dxy + dx²−y² − (dxz + dyz)/2 − dz² is +0.02, with z along the axis of Vzz. These counts move charge from anions to cations, so they compare only between sites with like neighbours, and to about 0.03 electron. A positive imbalance makes Vzz more positive, but uneven p orbitals, which aren't counted, often outweigh it.", "At Mg1, Mg2, Mg3 and Zn, a coarser mesh of k-points may change the gradient by up to a quarter, or by 0.04 × 10²¹ V/m² where it is small.", "The remaining notes are on the crystal's structure and ground state.", "The crystal lies 25 meV per atom above another structure of this formula, one from the Materials Project in space group Imma."]}, "run_times": {"this_property": ["r²SCAN single point with electric field gradients (12 atoms, 972 k-points): 28 s on 16 vCPUs (Intel Xeon).", "r²SCAN single point with electric field gradients (12 atoms, 490 k-points): 52 s on 4 vCPUs (Intel Xeon).", "r²SCAN single point (12 atoms, 490 k-points): 66 s on 4 vCPUs (Intel Xeon).", "Together these used 15 vCPU-minutes."]}}